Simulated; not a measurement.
{"formula": "EuCdP2O7", "space_group": "P-1", "property": "Bader charges", "method": {"name": "r²SCAN, with Bader's analysis of the density", "program": "our DFT code", "known_error": "In our tests on over 100 crystals, our DFT code's and VASP's mean charges of an element differed by 0.01 e in the median, and by about 0.3 e at most, in perchlorates, where our DFT code's match a calculation with all the electrons."}, "notes": ["Sites are numbered by element in the order of the structure's list, and are given only where an element's atoms differ by 0.05 e or more.", "A Bader charge is not an oxidation state: in a salt it's usually smaller, and in an alloy it also counts how the atoms share the space.", "Our own script averages the atoms' charges, and gives any maximum of the density on a bond between two like atoms of a non-metal or metalloid to those atoms.", "Electrons between the atoms, as in an electride, count as an atom's unless the density has a maximum there.", "The remaining notes are on the crystal's structure and ground state.", "r²SCAN can make the volume of a compound of divalent Eu 5% too small.", "r²SCAN can choose the wrong magnetic order in a metal."], "caution": "The crystal's structure or ground state is in some doubt; see the notes after the results.", "values": {"mean_charges_e": {"Eu": 1.72, "Cd": 1.42, "P": 3.86, "O": -1.55}, "charges_of_unlike_sites_e": {"O1": -1.55, "O2": -1.57, "O3": -1.62, "O4": -1.54, "O5": -1.52, "O6": -1.53, "O7": -1.54}, "mean_basin_volumes_Å3": {"Eu": 18.1, "Cd": 14.8, "P": 2.8, "O": 14.7}}, "structure": {"cell": {"a": 6.816, "b": 6.714, "c": 6.806, "alpha": 66.01, "beta": 83.91, "gamma": 88.78}, "sites": [["Eu", "2i", 0.1284, 0.2947, 0.2366], ["Cd", "2i", 0.3507, 0.7278, 0.3978], ["P", "2i", 0.1407, 0.2275, 0.7341], ["P", "2i", 0.362, 0.8208, 0.8668], ["O", "2i", 0.0191, 0.8475, 0.365], ["O", "2i", 0.0636, 0.3517, 0.8652], ["O", "2i", 0.2394, 0.0175, 0.9007], ["O", "2i", 0.2508, 0.7582, 0.7181], ["O", "2i", 0.3054, 0.351, 0.5514], ["O", "2i", 0.3627, 0.6468, 0.0952], ["O", "2i", 0.4328, 0.0844, 0.2373]], "relaxed_in": "r²SCAN", "starting_structure": "a guess, made by putting other elements into another crystal's structure, and relaxing or resizing it with learned potentials"}, "ground_state": {"method": "r²SCAN", "program": "our DFT code", "energy_above_hull_meV_per_atom": 1, "magnetic_order": "ferromagnetic", "kind_of_order_is_decided_in_this_method": false}, "notes_on_the_results": {"notes": ["The remaining notes are on the crystal's structure and ground state.", "Going by its formulas, the lowest mixture of competing phases holds more trivalent Eu than the crystal does. r²SCAN binds that ion too weakly, and so puts the crystal too low against that mixture.", "The magnetic order is undecided, since the lowest states are too close to rank with confidence.", "r²SCAN puts europium's filled 4f states too high, which often closes a gap, and then makes its magnetic order unreliable. In that functional the crystal's electrons nearly fill whole bands, so the real one may well be a semiconductor."]}, "run_times": {"this_property": ["Our DFT code, r²SCAN single point with Bader charges (22 atoms, 336 k-points, spin-polarised): 77 s on 16 vCPUs (AMD EPYC)."]}}